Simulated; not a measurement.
{"formula": "BaH2", "space_group": "P6_3/mmc", "property": "relaxed structure and formation energy", "method": {"name": "r²SCAN", "program": "dft", "known_error": "On compounds other than oxides and halides in our tests, it missed measured formation enthalpies by 0.06 eV per atom and volumes by 1.6% on average. Its competing phases and elements may have used one too. Put on one zero, their energies agreed within 0.13 meV per atom in nine of ten, but about one magnetic run in fifty ended in another state."}, "notes": ["A learned potential took the relaxation's first steps, and DFT finished it. No distortion of lower symmetry was looked for, except any that an order of spins or orbitals brings, so the crystal may be unstable against one.", "The hull is built from a list of measured and predicted phases of these elements, in the same method. Most of those were relaxed by a learned potential and then loosely by DFT, which in a few left the potential's cell as it was.", "The formation energy leaves out zero-point energy, which matters with so much hydrogen.", "A label such as H1 counts that element's sites, in the structure's order.", "The formation energy is relative to bcc Ba and H₂ molecules.", "The relaxed crystal is itself among the listed phases, one from the Materials Project.", "The gap in r²SCAN is typically 20 to 30% too narrow, by our tests."], "structure": {"cell": {"a": 4.439, "c": 5.995}, "sites": [["Ba", "2c", "1/3", "2/3", 0.25], ["H", "2a", 0, 0, 0], ["H", "2d", "1/3", "2/3", 0.75]], "relaxed_in": "r²SCAN", "before_relaxation": {"source": "a calculated one from the Materials Cloud three-dimensional crystals database, as copied in the data set Massive Atomic Diversity", "space_group": "P6_3/mmc", "cell": {"a": 4.395, "c": 5.83}, "sites": [["Ba", "2c", "1/3", "2/3", 0.25], ["H", "2a", 0, 0, 0], ["H", "2d", "1/3", "2/3", 0.75]]}}, "values": {"formation_energy_eV_per_atom": -0.617, "energy_above_hull_meV_per_atom": 20, "cohesive_energy_eV_per_atom": 2.85, "band_gap_eV": 2.29, "gap_is_direct": false, "least_direct_gap_eV": 3.29, "density_g_per_cm3": 4.52, "volume_Å3_per_atom": 17.05, "magnetic_order": "none", "dimensions_of_bonding": 3, "is_polar": false, "nearest_neighbours_Å": {"Ba–H": 2.56}, "neighbours": {"Ba": "11 H (3 at 2.56, 6 at 2.97 and 2 at 3.00 Å)", "H1": "6 Ba at 2.97 Å", "H2": "5 Ba (3 at 2.56 and 2 at 3.00 Å)"}, "shortest_distances_of_other_pairs_Å": {"Ba–Ba": 3.94}, "lowest_mixture_of_other_formulas": [{"formula": "Ba2H3", "space_group": "P-4m2", "share_of_atoms": 0.833, "formation_energy_eV_per_atom": -0.494, "structure_is_from": "Alexandria"}, {"formula": "H2", "share_of_atoms": 0.167}], "energy_above_that_mixture_meV_per_atom": -205}, "measured": ["Measured on BaH2 (distorted PbCl2 type, Pnma): density 4.15 g/cm³.", "Measured on BaH2 (Pnma): density 4.21 g/cm³ (298 K).", "Measured on BaH2 (C29, Pnma): density 4.21 g/cm³.", "Measured on BaH2 (orthorhombic, Pnma): formation enthalpy -171.5 kJ/mol (298 K).", "Measured on BaH2 (Pnma): formation enthalpy -40.9 kcal/mol (298 K).", "Measured on BaH2 (Pnma): formation enthalpy -41 kcal/mol, or -0.593 eV/atom (298 K).", "Measured on BaH2 (Pnma): volume 18.54 Å³/atom (diffraction)."], "notes_on_the_results": {"notes": ["Through its 11 H, Ba shares faces with 12 Ba, and corners with 8 Ba.", "The crystal lies 20 meV per atom above another structure of this formula, a measured one (COD 8103886) in space group Pnma. That structure has a formation energy of −0.637 eV per atom and 18.5 Å³ per atom, and is listed with 12 atoms in its primitive cell. On its own mesh of k-points, that structure's gap is 3.4 eV in r²SCAN.", "No moments survive from a start with parallel spins.", "The band gap is indirect, from Γ to H. The least direct gap lies at a point near k = (0, 0, 0.24). Here k is in the reciprocal axes of the conventional cell."]}, "run_times": {"relaxation_and_ground_state": ["r²SCAN single point (6 atoms, 100 k-points, spin-polarised): 6 s on 4 vCPUs (AMD EPYC).", "r²SCAN relaxation, 2 runs (6 atoms): 10 s (100 k-points, 6 steps) and 12 s (567 k-points, 4 steps) on 4 vCPUs (AMD EPYC).", "r²SCAN single point with band energies, 2 runs (6 atoms, 100 k-points): 9 s (bands at 75 k-points) and 9 s (bands at 24 k-points) on 4 vCPUs (AMD EPYC).", "Together these used 3.1 vCPU-minutes."]}}